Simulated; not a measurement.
{"formula": "Ti2In2C", "space_group": "R-3m", "property": "plasma frequency and Fermi velocity", "method": {"name": "r²SCAN", "program": "The DFT code and BoltzTraP2 26.3.1", "known_error": "In our tests on 28 metals, its plasma frequencies missed the measured ones by 13% in the median and were mostly too high, most of all in the magnets Fe and FeSn, at 1.7 and 2.6 times the measured."}, "notes": ["BoltzTraP2 interpolated the bands from 264 irreducible k-points. The sums over the Fermi surface are at 300 K, without spin–orbit coupling. The plasma frequency is Drude's, unscreened. All electrons are taken to have one mean free path λ, which isn't calculated. Correlations that make electrons heavier are left out."], "values": {"plasma_frequency_eV": 4.47, "rms_fermi_velocity_1e5_m_per_s": 5.62, "resistivity_times_mean_free_path_1e-16_ohm_m2": 14.8, "lowest_plasma_frequency_eV": 2.15, "highest_plasma_frequency_eV": 5.26, "resistivity_times_mean_free_path_along_best_axis_1e-16_ohm_m2": 10.7, "resistivity_times_mean_free_path_along_worst_axis_1e-16_ohm_m2": 64.2}, "structure": {"cell": {"a": 3.176, "c": 29.318}, "sites": [["Ti", "6c", 0, 0, 0.2961], ["In", "6c", 0, 0, 0.4518], ["C", "3a", 0, 0, 0]], "relaxed_in": "r²SCAN", "starting_structure": "a calculated one from the Alexandria database"}, "ground_state": {"method": "r²SCAN", "program": "dft", "energy_above_hull_meV_per_atom": 34, "magnetic_order": "none"}, "notes_on_the_results": {"notes": ["The plasma frequency is 5.26 eV in the ab plane and 2.15 along c, with a root mean square of 4.47. On their own k-mesh, these sums have 0.41 states per eV and atom at the Fermi level.", "The resistivity times λ is 10.7 × 10⁻¹⁶ Ω m² in the ab plane and 64.2 along c, with a harmonic mean of 14.8."]}, "run_times": {"this_property": ["r²SCAN single point with band energies, 3 runs (5 atoms, 675 k-points): from 12 s (bands at 111 k-points) to 19 s (bands at 320 k-points) on 4 vCPUs (AMD EPYC), summing to 48 s.", "BoltzTraP2, band interpolation and Boltzmann transport, 2 runs (5 atoms, 4 bands): 7 s (111 irreducible k-points) and 7 s (264 irreducible k-points) on 4 vCPUs (AMD EPYC).", "Together these used 4.1 vCPU-minutes."]}}